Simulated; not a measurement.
{"formula": "SrF2", "space_group": "Fm-3m", "property": "sound speeds, the Debye temperature, and rough estimates of the thermal conductivity", "method": {"name": "Christoffel's equation for sound, starting from the crystal as relaxed in vdW-DF3-opt2", "program": "VASP 6.6.1", "run_in": "vdW-DF3-opt2", "by_quantity": ["Debye temperature, longitudinal speed of sound, transverse speed of sound: vdW-DF3-opt2, from the elastic constants"], "in_general": "The elastic constants, from strained cells in the ground state's own method, give the speeds and the Debye temperature. Cahill's model gives the conductivity of a glass, and Slack's formula a rough one for the crystal, with no scattering calculated and the anharmonicity guessed from Poisson's ratio. In our test on 51 measured crystals, with r²SCAN's elastic constants, Slack's was typically off by a factor of 2.6, either way. The ground state's own program gives the stresses. Our own scripts fit the elastic constants to them, and apply the published formulas."}, "structure": {"cell": {"a": 5.787}, "sites": [["Sr", "4a", 0, 0, 0], ["F", "8c", 0.25, 0.25, 0.25]], "relaxed_in": "vdW-DF3-opt2", "starting_structure": "a measured one from the Crystallography Open Database"}, "values": {"longitudinal_sound_speed_of_a_polycrystal_in_km/s": 5.27, "shear_sound_speed_of_a_polycrystal_in_km/s": 2.84, "Debye_mean_of_the_sound_speeds_in_km/s": 3.17, "highest_sound_speed_in_any_direction_in_km/s": 5.4, "lowest_sound_speed_in_any_direction_in_km/s": 2.73, "acoustic_impedance_of_a_polycrystal_in_MRayl": 22.7, "Debye_temperature_from_the_elastic_constants_in_K": 373, "least_lattice_thermal_conductivity_at_300_K_by_Cahill's_model_in_W/(m_K)": 0.86, "lattice_thermal_conductivity_at_300_K_by_Slack's_formula_in_W/(m_K)": 9.0}, "notes_on_the_results": {"notes": ["Sound, from the elastic constants by VASP's vdW-DF3-opt2: in a polycrystal 5.27 km/s lengthwise and 2.84 in shear, from a bulk modulus of 73.4 GPa, a shear modulus of 34.7 GPa and a density of 4.31 g/cm³. Its acoustic impedance is 22.7 MRayl.", "The three waves' speeds in km/s are 5.40, 2.73 and 2.73 along a. Over all directions they range from 2.73 to 5.40.", "Debye temperature: 373 K, from a mean speed of 3.17 km/s, which is over the single crystal's directions and weights the slowest waves most.", "Cahill's model gives 0.86 W/(m K) at 300 K for the conductivity that its lattice would have as a glass, which is roughly the least that it could have.", "Slack's formula gives 9 W/(m K) at 300 K, for 3 atoms in the primitive cell and a Grüneisen parameter of 1.75, which is only guessed from Poisson's ratio, 0.30. No scattering of phonons was calculated."]}, "run_times": {"this_calculation": ["The learned potential PET-OMat, finite-difference Hessian to precondition DFT's relaxation, 2 runs (3 atoms): 9 s each on 4 vCPUs (AMD EPYC).", "VASP, vdW-DF3-opt2 relaxation in a fixed cell for the elastic constants, 2 runs (3 atoms, 7×7×7 k-mesh, 2 steps): 31 to 38 s each on 16 vCPUs (AMD EPYC).", "Together these used 20 vCPU-minutes."]}}